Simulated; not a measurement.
{"series": "A free film of Hf0.5Zr0.5O2 with faces that come from the fluorite cube's {111}, 3 layers of cations thick, at its crystal's own lattice, bare", "what_changes": "the phase and its face", "about": "These values are gathered from the members' own records, and the series may have further members that aren't given here. A pair of members is compared in the methods that have both. The methods disagree on it if two put it in opposite orders, each by more than any stated margin, and it's otherwise too close to tell if one is within that margin. Signs are counted likewise. A percentage is null where the mean size is within the margin. Agreement between methods doesn't show that they're right.", "quantities": [{"quantity": "the mean surface energy of its two faces, in J/m²", "methods_and_checks": ["Single points, in VASP unless another code is named, on r²SCAN+rVV10 structures that the learned potential PET-MAD searched, at 0 K with static nuclei. One-shot HSE06 is HSE06's energy and levels on r²SCAN+rVV10's orbitals, without self-consistency. r²SCAN+rVV10's bare surface energies, as means over Wulff shapes, against 17 measured on oxides, nearly all by calorimetry on powders: 28% off on average (our mark is 25%), and 7 are too large in size; the changes between them are 79% off (mark 50%), and 37 of 49 go the right way. This missed our marks. The measurements disagree too: monoclinic ZrO2 has 3.45 J/m² by its heat of solution (Radha et al., 2009), and 1.93 by that of adsorbing water (Drazin and Castro, 2015). r²SCAN+rVV10's shifts of the outer atoms, against 18 from diffraction on TiO2, Al2O3, MgO and ZnO: 64% off on average (our mark is 40%), and 12 are too large in size; 16 of 18 have the right sign. This missed our marks. A search with twice the effort, from another seed, found a lower form, by over 0.02 J/m², in 0 of 40 bare films that keep their phase. The largest gain was 0.00 J/m², or 0% of their mean surface energy. The records give the forms so found, but a film with no such start may have missed as much."], "members": [{"member": "antipolar orthorhombic (Pbca), (211)", "r²SCAN+rVV10": 1.558, "r²SCAN": 1.311, "PBEsol": 1.247, "LDA": 1.492, "one-shot HSE06": 1.197}, {"member": "monoclinic (P2₁/c), (-111)", "r²SCAN+rVV10": 1.427, "r²SCAN": 1.199, "PBEsol": 1.129, "LDA": 1.344, "one-shot HSE06": 1.086, "HSE06": 1.084}, {"member": "monoclinic (P2₁/c), (111)", "r²SCAN+rVV10": 1.619, "r²SCAN": 1.393, "PBEsol": 1.323, "LDA": 1.562, "one-shot HSE06": 1.278, "HSE06": 1.276}, {"member": "non-polar orthorhombic (Pbcn), (111)", "note": "A film that we count as having left this phase is 0.16 J/m² lower in r²SCAN+rVV10. Any faces with which it leaves its phase are passed over, so its faces needn't be those that it has at other thicknesses.", "r²SCAN+rVV10": 1.596, "r²SCAN": 1.389, "PBEsol": 1.286, "LDA": 1.487, "one-shot HSE06": 1.278, "HSE06": 1.275}, {"member": "polar orthorhombic (Pca2₁), (111)", "note": "Its faces have over 11 μC/cm² of uncancelled charge."}, {"member": "tetragonal (P4₂/nmc), (101)", "note": "A film that we count as having left this phase is 0.02 J/m² lower in r²SCAN+rVV10.", "r²SCAN+rVV10": 1.494, "r²SCAN": 1.265, "PBEsol": 1.208, "LDA": 1.437, "one-shot HSE06": 1.17, "HSE06": 1.168, "PBEsol in Quantum ESPRESSO": 1.233}], "agreement": {"margin": 0.02, "all methods": {"on_each_member's_sign": {"agree": 5, "disagree": 0}, "on_each_pair's_order": {"agree": 8, "disagree": 0, "too_close_to_tell": 2}}, "r²SCAN against r²SCAN+rVV10": {"on_each_member's_sign": {"agree": 5, "disagree": 0}, "on_each_pair's_order": {"agree": 9, "disagree": 0, "too_close_to_tell": 1}, "mean_difference": -0.227, "mean_absolute_difference_as_percent_of_the_mean_size": 14.8, "mean_absolute_difference_in_changes_between_members_as_percent_of_their_mean_size": 17.1}, "PBEsol against r²SCAN+rVV10": {"on_each_member's_sign": {"agree": 5, "disagree": 0}, "on_each_pair's_order": {"agree": 10, "disagree": 0}, "mean_difference": -0.3, "mean_absolute_difference_as_percent_of_the_mean_size": 19.5, "mean_absolute_difference_in_changes_between_members_as_percent_of_their_mean_size": 13.2}, "LDA against r²SCAN+rVV10": {"on_each_member's_sign": {"agree": 5, "disagree": 0}, "on_each_pair's_order": {"agree": 9, "disagree": 0, "too_close_to_tell": 1}, "mean_difference": -0.0744, "mean_absolute_difference_as_percent_of_the_mean_size": 4.8, "mean_absolute_difference_in_changes_between_members_as_percent_of_their_mean_size": 26.7}, "one-shot HSE06 against r²SCAN+rVV10": {"on_each_member's_sign": {"agree": 5, "disagree": 0}, "on_each_pair's_order": {"agree": 9, "disagree": 0, "too_close_to_tell": 1}, "mean_difference": -0.337, "mean_absolute_difference_as_percent_of_the_mean_size": 21.9, "mean_absolute_difference_in_changes_between_members_as_percent_of_their_mean_size": 21.2}, "HSE06 against r²SCAN+rVV10": {"on_each_member's_sign": {"agree": 4, "disagree": 0}, "on_each_pair's_order": {"agree": 5, "disagree": 0, "too_close_to_tell": 1}, "mean_difference": -0.333, "mean_absolute_difference_as_percent_of_the_mean_size": 21.7, "mean_absolute_difference_in_changes_between_members_as_percent_of_their_mean_size": 12.2}}}, {"quantity": "the film's energy over the compound's usual crystal, in meV per cation", "methods_and_checks": ["Single points, in VASP unless another code is named, on r²SCAN+rVV10 structures that the learned potential PET-MAD searched, at 0 K with static nuclei. One-shot HSE06 is HSE06's energy and levels on r²SCAN+rVV10's orbitals, without self-consistency. r²SCAN+rVV10's bare surface energies, as means over Wulff shapes, against 17 measured on oxides, nearly all by calorimetry on powders: 28% off on average (our mark is 25%), and 7 are too large in size; the changes between them are 79% off (mark 50%), and 37 of 49 go the right way. This missed our marks. The measurements disagree too: monoclinic ZrO2 has 3.45 J/m² by its heat of solution (Radha et al., 2009), and 1.93 by that of adsorbing water (Drazin and Castro, 2015). r²SCAN+rVV10's shifts of the outer atoms, against 18 from diffraction on TiO2, Al2O3, MgO and ZnO: 64% off on average (our mark is 40%), and 12 are too large in size; 16 of 18 have the right sign. This missed our marks. A search with twice the effort, from another seed, found a lower form, by over 0.02 J/m², in 0 of 40 bare films that keep their phase. The largest gain was 0.00 J/m², or 0% of their mean surface energy. The records give the forms so found, but a film with no such start may have missed as much."], "members": [{"member": "antipolar orthorhombic (Pbca), (211)", "r²SCAN+rVV10": 752.8, "r²SCAN": 656.3, "PBEsol": 626.1, "LDA": 727.4, "one-shot HSE06": 616.6}, {"member": "monoclinic (P2₁/c), (-111)", "r²SCAN+rVV10": 652.5, "r²SCAN": 548.4, "PBEsol": 516.4, "LDA": 614.6, "one-shot HSE06": 496.8, "HSE06": 495.7}, {"member": "monoclinic (P2₁/c), (111)", "r²SCAN+rVV10": 825.1, "r²SCAN": 709.6, "PBEsol": 674.1, "LDA": 796.0, "one-shot HSE06": 651.5, "HSE06": 650.3}, {"member": "non-polar orthorhombic (Pbcn), (111)", "note": "A film that we count as having left this phase is 0.16 J/m² lower in r²SCAN+rVV10. Any faces with which it leaves its phase are passed over, so its faces needn't be those that it has at other thicknesses.", "r²SCAN+rVV10": 934.6, "r²SCAN": 806.0, "PBEsol": 792.9, "LDA": 942.5, "one-shot HSE06": 725.1, "HSE06": 725.6}, {"member": "polar orthorhombic (Pca2₁), (111)", "note": "Its faces have over 11 μC/cm² of uncancelled charge.", "r²SCAN+rVV10": 790.8, "r²SCAN": 693.7, "PBEsol": 661.3, "LDA": 759.4, "one-shot HSE06": 650.3, "HSE06": 649.1}, {"member": "tetragonal (P4₂/nmc), (101)", "note": "A film that we count as having left this phase is 0.02 J/m² lower in r²SCAN+rVV10.", "r²SCAN+rVV10": 795.5, "r²SCAN": 707.5, "PBEsol": 673.0, "LDA": 758.7, "one-shot HSE06": 674.5, "HSE06": 672.4}], "agreement": {"margin": 3.0, "all methods": {"on_each_member's_sign": {"agree": 6, "disagree": 0}, "on_each_pair's_order": {"agree": 12, "disagree": 1, "too_close_to_tell": 2}}, "r²SCAN against r²SCAN+rVV10": {"on_each_member's_sign": {"agree": 6, "disagree": 0}, "on_each_pair's_order": {"agree": 14, "disagree": 0, "too_close_to_tell": 1}, "mean_difference": -105.0, "mean_absolute_difference_as_percent_of_the_mean_size": 13.3, "mean_absolute_difference_in_changes_between_members_as_percent_of_their_mean_size": 16.4}, "PBEsol against r²SCAN+rVV10": {"on_each_member's_sign": {"agree": 6, "disagree": 0}, "on_each_pair's_order": {"agree": 14, "disagree": 0, "too_close_to_tell": 1}, "mean_difference": -135.0, "mean_absolute_difference_as_percent_of_the_mean_size": 17.0, "mean_absolute_difference_in_changes_between_members_as_percent_of_their_mean_size": 11.9}, "LDA against r²SCAN+rVV10": {"on_each_member's_sign": {"agree": 6, "disagree": 0}, "on_each_pair's_order": {"agree": 14, "disagree": 0, "too_close_to_tell": 1}, "mean_difference": -25.4, "mean_absolute_difference_as_percent_of_the_mean_size": 3.5, "mean_absolute_difference_in_changes_between_members_as_percent_of_their_mean_size": 16.3}, "one-shot HSE06 against r²SCAN+rVV10": {"on_each_member's_sign": {"agree": 6, "disagree": 0}, "on_each_pair's_order": {"agree": 13, "disagree": 1, "too_close_to_tell": 1}, "mean_difference": -156.0, "mean_absolute_difference_as_percent_of_the_mean_size": 19.7, "mean_absolute_difference_in_changes_between_members_as_percent_of_their_mean_size": 34.9}, "HSE06 against r²SCAN+rVV10": {"on_each_member's_sign": {"agree": 5, "disagree": 0}, "on_each_pair's_order": {"agree": 8, "disagree": 1, "too_close_to_tell": 1}, "mean_difference": -161.0, "mean_absolute_difference_as_percent_of_the_mean_size": 20.1, "mean_absolute_difference_in_changes_between_members_as_percent_of_their_mean_size": 34.2}}}, {"quantity": "the film's gap, in eV", "methods_and_checks": ["Single points, in VASP unless another code is named, on r²SCAN+rVV10 structures that the learned potential PET-MAD searched, at 0 K with static nuclei. One-shot HSE06 is HSE06's energy and levels on r²SCAN+rVV10's orbitals, without self-consistency. The crystals' ionisation energies in HSE06, one-shot or self-consistent, against 9 from photoemission on oxides and GaN: 7% off on average (our mark is 10%), and 3 are too large in size; the changes between them are 71% off (mark 50%), and 24 of 27 go the right way. This missed our marks. A search with twice the effort, from another seed, found a lower form, by over 0.02 J/m², in 0 of 40 bare films that keep their phase. The largest gain was 0.00 J/m², or 0% of their mean surface energy. The records give the forms so found, but a film with no such start may have missed as much. One-shot gaps are wider than self-consistent ones by 10% in TiO2, 32% in CeO2, and within 5% of them in our other compounds that had both."], "members": [{"member": "antipolar orthorhombic (Pbca), (211)", "r²SCAN+rVV10": 4.04, "one-shot HSE06": 5.24}, {"member": "monoclinic (P2₁/c), (-111)", "r²SCAN+rVV10": 4.17, "one-shot HSE06": 5.37, "HSE06": 5.26}, {"member": "monoclinic (P2₁/c), (111)", "r²SCAN+rVV10": 4.3, "one-shot HSE06": 5.51, "HSE06": 5.41}, {"member": "non-polar orthorhombic (Pbcn), (111)", "note": "A film that we count as having left this phase is 0.16 J/m² lower in r²SCAN+rVV10. Any faces with which it leaves its phase are passed over, so its faces needn't be those that it has at other thicknesses.", "r²SCAN+rVV10": 4.32, "one-shot HSE06": 5.53, "HSE06": 5.38}, {"member": "polar orthorhombic (Pca2₁), (111)", "note": "Its faces have over 11 μC/cm² of uncancelled charge.", "r²SCAN+rVV10": 3.79, "one-shot HSE06": 5.0, "HSE06": 4.84}, {"member": "tetragonal (P4₂/nmc), (101)", "note": "A film that we count as having left this phase is 0.02 J/m² lower in r²SCAN+rVV10.", "r²SCAN+rVV10": 4.41, "one-shot HSE06": 5.66, "HSE06": 5.54}], "agreement": {"margin": 0.05, "all methods": {"on_each_member's_sign": {"agree": 6, "disagree": 0}, "on_each_pair's_order": {"agree": 14, "disagree": 0, "too_close_to_tell": 1}}, "one-shot HSE06 against r²SCAN+rVV10": {"on_each_member's_sign": {"agree": 6, "disagree": 0}, "on_each_pair's_order": {"agree": 14, "disagree": 0, "too_close_to_tell": 1}, "mean_difference": 1.21, "mean_absolute_difference_as_percent_of_the_mean_size": 29.1, "mean_absolute_difference_in_changes_between_members_as_percent_of_their_mean_size": 6.9}, "HSE06 against r²SCAN+rVV10": {"on_each_member's_sign": {"agree": 5, "disagree": 0}, "on_each_pair's_order": {"agree": 9, "disagree": 0, "too_close_to_tell": 1}, "mean_difference": 1.09, "mean_absolute_difference_as_percent_of_the_mean_size": 25.9, "mean_absolute_difference_in_changes_between_members_as_percent_of_their_mean_size": 15.1}}}, {"quantity": "the crystal's ionisation energy through the film's faces, as their mean, in eV", "methods_and_checks": ["Single points, in VASP unless another code is named, on r²SCAN+rVV10 structures that the learned potential PET-MAD searched, at 0 K with static nuclei. One-shot HSE06 is HSE06's energy and levels on r²SCAN+rVV10's orbitals, without self-consistency. The crystals' ionisation energies in HSE06, one-shot or self-consistent, against 9 from photoemission on oxides and GaN: 7% off on average (our mark is 10%), and 3 are too large in size; the changes between them are 71% off (mark 50%), and 24 of 27 go the right way. This missed our marks. A search with twice the effort, from another seed, found a lower form, by over 0.02 J/m², in 0 of 40 bare films that keep their phase. The largest gain was 0.00 J/m², or 0% of their mean surface energy. The records give the forms so found, but a film with no such start may have missed as much. One-shot gaps are wider than self-consistent ones by 10% in TiO2, 32% in CeO2, and within 5% of them in our other compounds that had both."], "members": [{"member": "antipolar orthorhombic (Pbca), (211)", "r²SCAN+rVV10": 7.49, "one-shot HSE06": 8.24}, {"member": "monoclinic (P2₁/c), (-111)", "r²SCAN+rVV10": 7.2, "one-shot HSE06": 7.93, "HSE06": 7.89}, {"member": "monoclinic (P2₁/c), (111)", "r²SCAN+rVV10": 7.29, "one-shot HSE06": 8.02, "HSE06": 7.98}, {"member": "non-polar orthorhombic (Pbcn), (111)", "note": "A film that we count as having left this phase is 0.16 J/m² lower in r²SCAN+rVV10. Any faces with which it leaves its phase are passed over, so its faces needn't be those that it has at other thicknesses.", "r²SCAN+rVV10": 7.72, "one-shot HSE06": 8.47, "HSE06": 8.46}, {"member": "polar orthorhombic (Pca2₁), (111)", "note": "Its faces have over 11 μC/cm² of uncancelled charge."}, {"member": "tetragonal (P4₂/nmc), (101)", "note": "A film that we count as having left this phase is 0.02 J/m² lower in r²SCAN+rVV10.", "r²SCAN+rVV10": 7.66, "one-shot HSE06": 8.36, "HSE06": 8.31}], "agreement": {"margin": 0.05, "all methods": {"on_each_member's_sign": {"agree": 5, "disagree": 0}, "on_each_pair's_order": {"agree": 10, "disagree": 0}}, "one-shot HSE06 against r²SCAN+rVV10": {"on_each_member's_sign": {"agree": 5, "disagree": 0}, "on_each_pair's_order": {"agree": 10, "disagree": 0}, "mean_difference": 0.732, "mean_absolute_difference_as_percent_of_the_mean_size": 9.8, "mean_absolute_difference_in_changes_between_members_as_percent_of_their_mean_size": 8.5}, "HSE06 against r²SCAN+rVV10": {"on_each_member's_sign": {"agree": 4, "disagree": 0}, "on_each_pair's_order": {"agree": 6, "disagree": 0}, "mean_difference": 0.693, "mean_absolute_difference_as_percent_of_the_mean_size": 9.3, "mean_absolute_difference_in_changes_between_members_as_percent_of_their_mean_size": 14.0}}}, {"quantity": "the mean surface stress, in N/m", "methods_and_checks": ["Single points, in VASP unless another code is named, on r²SCAN+rVV10 structures that the learned potential PET-MAD searched, at 0 K with static nuclei. One-shot HSE06 is HSE06's energy and levels on r²SCAN+rVV10's orbitals, without self-consistency. It hasn't been checked against measurements. A search with twice the effort, from another seed, found a lower form, by over 0.02 J/m², in 0 of 40 bare films that keep their phase. The largest gain was 0.00 J/m², or 0% of their mean surface energy. The records give the forms so found, but a film with no such start may have missed as much."], "members": [{"member": "antipolar orthorhombic (Pbca), (211)", "r²SCAN+rVV10": 3.79}, {"member": "monoclinic (P2₁/c), (-111)", "r²SCAN+rVV10": 3.01}, {"member": "monoclinic (P2₁/c), (111)", "r²SCAN+rVV10": 3.35}, {"member": "non-polar orthorhombic (Pbcn), (111)", "note": "A film that we count as having left this phase is 0.16 J/m² lower in r²SCAN+rVV10. Any faces with which it leaves its phase are passed over, so its faces needn't be those that it has at other thicknesses.", "r²SCAN+rVV10": 1.64}, {"member": "polar orthorhombic (Pca2₁), (111)", "note": "Its faces have over 11 μC/cm² of uncancelled charge."}, {"member": "tetragonal (P4₂/nmc), (101)", "note": "A film that we count as having left this phase is 0.02 J/m² lower in r²SCAN+rVV10.", "r²SCAN+rVV10": 5.37}]}]}